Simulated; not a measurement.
{"formula": "Ni2MnCl6", "space_group": "C2/m", "property": "magnetic ordering temperature, exchange couplings and magnons", "method": {"name": "r²SCAN+U+rVV10 (U = 2.4 eV on Ni and 1.7 eV on Mn) fit to collinear orders' energies, with a classical Monte Carlo", "program": "The DFT code and UppASD 6.0.2", "known_error": "On oxides and fluorides with a U it was mostly too low, and came within a quarter of the measured ordering temperature for 7 of 9 in our first test but only 1 of 11 in a second, where it gave 0.1 to 2 times the measured one, and it was far too high for a ferromagnetic iodide."}, "notes": ["These values belong to the calculated collinear order, which may well not be the real one, and another order would have others.", "The couplings are from the energies of collinear orders, with the relaxed crystal held. 25 runs were made, in cells of up to 18 atoms. The k-meshes have 24 to 60 points.", "The model leaves out anisotropy, which can hold a collinear order against a small gain.", "The Curie–Weiss temperature is much rougher than an ordering temperature, and can have the wrong sign where couplings compete.", "A coupling's neighbours are the number of such pairs that an atom of its first site has, on average.", "With a U the couplings and magnons may still be too strong. Classical spins order too low, which can hide that in the temperature.", "The remaining notes are on the crystal's structure and ground state.", "In our tests on five chlorides and bromides, the gap in r²SCAN with a U was up to 1.5 eV too narrow.", "r²SCAN+U+rVV10 can choose the wrong magnetic order, or give one to a crystal that really has none."], "caution": "Some of these results are doubtful; see the notes after them.", "values": {"neel_temperature_K": null, "mean_field_temperature_K": null, "curie_weiss_temperature_K": 5.3, "model_keeps_the_order": false, "magnon_bandwidth_meV": null, "mean_spins_with_what_they_induce_μB": {"Ni": 2.0, "Mn": 5.0}, "chief_couplings": [{"pair": "Ni–Ni", "distance_Å": 3.48, "neighbours": 2, "spins": "parallel", "J_meV": 3.6}, {"pair": "Ni–Ni", "distance_Å": 3.53, "neighbours": 2, "spins": "parallel", "J_meV": 3.44}, {"pair": "Ni–Ni", "distance_Å": 6.21, "neighbours": 1, "spins": "parallel", "J_meV": 0.2}, {"pair": "Ni–Ni", "distance_Å": 6.79, "neighbours": 4, "spins": "opposed", "J_meV": -0.21}, {"pair": "Ni–Ni", "distance_Å": 6.79, "neighbours": 2, "spins": "opposed", "J_meV": -0.11}, {"pair": "Ni–Ni", "distance_Å": 6.83, "neighbours": 2, "spins": "opposed", "J_meV": 0.12}, {"pair": "Ni–Ni", "distance_Å": 7.14, "neighbours": 2, "spins": "parallel", "J_meV": -0.31}, {"pair": "Mn–Mn", "distance_Å": 3.53, "neighbours": 2, "spins": "parallel", "J_meV": -1.13}, {"pair": "Mn–Mn", "distance_Å": 6.79, "neighbours": 4, "spins": "opposed", "J_meV": -0.16}, {"pair": "Ni–Mn", "distance_Å": 3.57, "neighbours": 2, "spins": "parallel", "J_meV": 0.67}, {"pair": "Ni–Mn", "distance_Å": 7.05, "neighbours": 2, "spins": "parallel", "J_meV": -0.49}]}, "structure": {"cell": {"a": 13.111, "b": 3.532, "c": 8.443, "beta": 105.43}, "sites": [["Ni", "4i", 0.3318, 0, 0.6627], ["Mn", "2a", 0, 0, 0], ["Cl", "4i", 0.0382, 0, 0.3105], ["Cl", "4i", 0.2982, 0, 0.3691], ["Cl", "4i", 0.3591, 0, 0.9576]], "relaxed_in": "r²SCAN+U+rVV10 (U = 2.4 eV on Ni and 1.7 eV on Mn)", "starting_structure": "a calculated one from the Alexandria database"}, "ground_state": {"method": "r²SCAN+U+rVV10", "program": "dft", "energy_above_hull_meV_per_atom": 9, "magnetic_order": "antiferromagnetic"}, "notes_on_the_results": {"notes": ["They are fitted to E = −Σ J e·e over pairs of unit vectors, so a positive J favours parallel spins. There are 16 couplings, out to 7.1 Å, which take in those of longer bonds. Of the couplings, 5 are too small to tell from none, and taken as none. The fit has no separate term for 4 bonds within that reach, the shortest at 6.09 Å, so their couplings are either missing or taken in by others. The model lacks a coupling between spins two steps apart along a row of neighbours, at 7.1 Å, which no order in a merely doubled cell can show. The fit misses the energies by 0.07 meV per spin, where those energies span 7.8 meV per spin.", "All of one atom's couplings add up to: Ni +14.8, Mn −0.90 meV. In such a sum each counts as positive where it favours this order. In the model, parallel spins lie 0.74 meV per spin above this order, with the structure held.", "Cooled in UppASD, the model ends in a spiral or canted state, 0.87 meV per spin below this order. That gain is 15.4% of the cooled state's energy. In that state the Mn–Mn pairs at 3.53 Å that are parallel in this order have a mean cosine of −0.98, and the Ni–Mn pairs at 3.57 Å that are parallel in this order have a mean cosine of 0.00.", "In a classical Monte Carlo (UppASD) the cooled state orders at 32 K, against 61 K in mean field. Since that state isn't the collinear order that was calculated, neither of its temperatures is given as a value. In two directions or three the order has next to no stiffness against a slow twist, since its couplings are weak there, or cancel. The Monte Carlo's figure then rests on what little holds the order together, and on the shape of the sample that was simulated, so it isn't given as a value. Whether and where the real crystal orders would also depend on quantum fluctuations and on the anisotropy, which is left out.", "With the same couplings, quantum spins that all had one S would have mean-field and Curie–Weiss temperatures (S + 1)/S times as large as these classical ones. But the model's moments differ in size, and if the real spins do too, no such factor holds."]}, "run_times": {"this_property": ["r²SCAN+U+rVV10 single point, 17 runs (18 atoms, spin-polarised): from 10 s (40 k-points) to 22 s (36 k-points) on 16 vCPUs (Intel Xeon), summing to 4.1 min.", "r²SCAN+U+rVV10 single point, 8 runs (spin-polarised): from 21 s (9 atoms, 60 k-points) to 44 s (18 atoms, 24 k-points) on 4 vCPUs (Intel Xeon), summing to 4.2 min.", "UppASD, classical Heisenberg Monte Carlo temperature scan with the model's ground state (6 spins and 52 couplings per cell, supercells of some thousands of spins): 33 s on 16 vCPUs (AMD EPYC).", "Together these used 91 vCPU-minutes."]}}